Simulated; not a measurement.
{"formula": "NH4Cl", "space_group": "P-43m", "property": "the elastic constants, and the bulk, shear and Young's moduli", "method": {"name": "small strains, starting from the crystal as relaxed in optB88-vdW", "program": "VASP 6.6.1", "run_in": "optB88-vdW", "as_run": ["VASP strained the relaxed crystal, in optB88-vdW."], "in_general": "The cell is strained slightly along each independent direction, its atoms are relaxed, and the elastic constants are read from the stresses, in the ground state's own method and magnetic order. The moduli are Hill's means for a dense polycrystal at 0 K. They say how a perfect crystal gives at first, and nothing of when it yields or breaks. Our DFT code, VASP or ABINIT gives the forces and stresses, and our own scripts fit the constants to them. Outside our DFT code they also relax the atoms, and they correct VASP's stress for its cutoff.", "caveats": ["The moduli of chains, molecules or separate atoms can depend strongly on how dispersion forces are treated. In our tests on seven such crystals, rVV10 multiplied r²SCAN's bulk modulus by 1.0 to 2.1, most in a noble gas and least in those with hydrogen bonds.", "At room temperature it is cubic, with its NH₄ ions in two orientations at random. This is the cubic form that it takes when cold, in which they all have the same."]}, "notes": ["VASP strained the relaxed crystal, in optB88-vdW.", "The moduli of chains, molecules or separate atoms can depend strongly on how dispersion forces are treated. In our tests on seven such crystals, rVV10 multiplied r²SCAN's bulk modulus by 1.0 to 2.1, most in a noble gas and least in those with hydrogen bonds."], "values": {"bulk_modulus_in_GPa": 28, "shear_modulus_in_GPa": 15, "Young's_modulus_in_GPa": 39}, "structure": {"cell": {"a": 3.822}, "sites": [["N", "1a", 0, 0, 0], ["H", "4e", 0.1574, 0.1574, 0.1574], ["Cl", "1b", 0.5, 0.5, 0.5]], "relaxed_in": "optB88-vdW", "starting_structure": "a calculated one from the Materials Project"}, "notes_on_the_results": {"notes": ["Elastic constants in GPa (atoms relaxed under strains of about 1%): C₁₁ = 48.4, C₁₂ = 17.2, C₄₄ = 14.9.", "A polycrystal, by Hill's mean: bulk modulus 27.6 GPa, shear modulus 15.2 GPa, Young's modulus 38.5 GPa, Poisson's ratio 0.27."]}, "run_times": {"this_calculation": ["The learned potential PET-OMat, finite-difference Hessian to precondition DFT's relaxation, 2 runs (6 atoms): 6 to 7 s each on 4 vCPUs (Intel Xeon).", "VASP, optB88-vdW relaxation in a fixed cell for the elastic constants, 2 runs (6 atoms, 500 k-points, 3 steps): 38 to 52 s each on 16 vCPUs (AMD EPYC).", "Together these used 25 vCPU-minutes."]}}